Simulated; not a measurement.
{"formula": "C10H18BaN2O18", "space_group": "C2/m", "property": "Bader charges", "method": {"name": "r²SCAN+rVV10, with Bader's analysis of the density", "program": "our DFT code", "known_error": "In our tests on over 100 crystals, our DFT code's and VASP's mean charges of an element differed by 0.01 e in the median, and by about 0.3 e at most, in perchlorates, where our DFT code's match a calculation with all the electrons."}, "notes": ["Sites are numbered by element in the order of the structure's list, and are given only where an element's atoms differ by 0.05 e or more.", "A Bader charge is not an oxidation state: in a salt it's usually smaller, and in an alloy it also counts how the atoms share the space.", "Our own script averages the atoms' charges, and gives any maximum of the density on a bond between two like atoms of a non-metal or metalloid to those atoms.", "The remaining notes are on the crystal's structure and ground state.", "In a crystal of molecules, the gap in r²SCAN+rVV10 was typically 35 to 45% narrower than by G₀W₀ in our tests."], "values": {"mean_charges_e": {"Ba": 1.74, "C": 1.46, "O": -1.25, "N": -1.17, "H": 0.48}, "charges_of_unlike_sites_e": {"C1": 0.31, "C2": 1.71, "C3": 1.78, "H1": 0.51, "H2": 0.08, "H3": 0.66, "H4": 0.51, "H5": 0.63}, "mean_basin_volumes_Å3": {"Ba": 24.6, "C": 5.3, "O": 15.9, "N": 12.5, "H": 2.7}}, "structure": {"cell": {"a": 12.394, "b": 13.005, "c": 5.595, "beta": 103.72}, "sites": [["Ba", "2a", 0, 0, 0], ["C", "4i", 0.4502, 0, 0.3916], ["C", "8j", 0.1233, 0.2072, 0.3995], ["C", "8j", 0.1293, 0.257, 0.1518], ["O", "4i", 0.2227, 0, 0.9994], ["O", "8j", 0.1086, 0.1151, 0.4178], ["O", "8j", 0.1164, 0.195, 0.9738], ["O", "8j", 0.1361, 0.2737, 0.5792], ["O", "8j", 0.1457, 0.3513, 0.1471], ["N", "4i", 0.3471, 0, 0.4821], ["H", "4i", 0.2804, 0, 0.3305], ["H", "8j", 0.0508, 0.432, 0.7228], ["H", "8j", 0.129, 0.2387, 0.7443], ["H", "8j", 0.1564, 0.4354, 0.4116], ["H", "8j", 0.2412, 0.44, 0.0515]], "relaxed_in": "r²SCAN+rVV10", "starting_structure": "a measured one from the Crystallography Open Database"}, "ground_state": {"method": "r²SCAN+rVV10", "program": "our DFT code", "energy_above_hull_meV_per_atom": 79, "magnetic_order": "none"}, "run_times": {"this_property": ["Our DFT code, r²SCAN+rVV10 single point with Bader charges (49 atoms, 90 k-points): 25 s on 16 vCPUs (AMD EPYC)."]}}